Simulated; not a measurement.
{"formula": "Cs2CoPdO4", "space_group": "C2/m", "property": "Bader charges", "method": {"name": "r²SCAN+U+rVV10 (U = 2.3 eV on Co), with Bader's analysis of the density", "program": "our DFT code", "known_error": "In our tests on over 100 crystals, our DFT code's and VASP's mean charges of an element differed by 0.01 e in the median, and by about 0.3 e at most, in perchlorates, where our DFT code's match a calculation with all the electrons."}, "notes": ["A Bader charge is not an oxidation state: in a salt it's usually smaller, and in an alloy it also counts how the atoms share the space.", "Our own script averages the atoms' charges, and gives any maximum of the density on a bond between two like atoms of a non-metal or metalloid to those atoms.", "The remaining notes are on the crystal's structure and ground state.", "In our tests on oxides, the gap in r²SCAN with a U missed measured ones by 0.5 eV on average, and was about as often too wide as too narrow.", "r²SCAN+U+rVV10 can choose the wrong magnetic order, or give one to a crystal that really has none.", "With a U, an order of the d orbitals can distort a crystal far more than it really does."], "values": {"mean_charges_e": {"Cs": 0.86, "Co": 1.51, "Pd": 0.85, "O": -1.02}, "mean_basin_volumes_Å3": {"Cs": 35.9, "Co": 13.6, "Pd": 18.3, "O": 16.0}}, "structure": {"cell": {"a": 7.475, "b": 12.473, "c": 4.978, "beta": 130.33}, "sites": [["Cs", "4g", 0, 0.3131, 0], ["Co", "2a", 0, 0, 0], ["Pd", "2d", 0, 0.5, 0.5], ["O", "8j", 0.2262, 0.0994, 0.2408]], "relaxed_in": "r²SCAN+U+rVV10 (U = 2.3 eV on Co)", "starting_structure": "a calculated one from the Alexandria database"}, "ground_state": {"method": "r²SCAN+U+rVV10", "program": "our DFT code", "energy_above_hull_meV_per_atom": 93, "magnetic_order": "antiferromagnetic"}, "notes_on_the_results": {"notes": ["The basins leave out 5% of the cell, where the density is under 0.001 electrons per bohr³.", "The remaining notes are on the crystal's structure and ground state.", "The crystal's relaxation began in space group Fddd with 16 atoms in the primitive cell, and didn't keep that symmetry."]}, "run_times": {"this_property": ["Our DFT code, r²SCAN+U+rVV10 single point with Bader charges (32 atoms, 60 k-points, spin-polarised): 4.0 min on 16 vCPUs (Intel Xeon)."]}}